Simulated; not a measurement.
{"formula": "Sr2FeO4", "space_group": "I4/mmm", "property": "vacancy", "of": {"defect": "O vacancy", "site": ["O", "4c", 0, 0.5, 0], "charge": 0}, "method": {"name": "r²SCAN+U (U = 2.5 eV on Fe) supercell, relaxed in a fixed cell", "program": "dft", "known_error": ""}, "notes": ["It is in a ferromagnetic supercell of 63 atoms that repeats every 10.3 Å.", "The crystal is a metal, so the vacancy's electrons weren't started on chosen atoms, where a U might hold them.", "With a U, the energy of elemental O has a shift that is fitted to measured formation enthalpies.", "In the compound the chemical potential of O is at most its element's, and wherever it is lower, the vacancy costs less by as much.", "An element's sites are numbered in the order in which the structure lists them.", "The remaining notes are on the crystal's structure and ground state.", "r²SCAN+U can choose the wrong magnetic order, or give one to a crystal that really has none."], "caution": "The crystal's structure or ground state is in some doubt; see the notes after the results.", "values": {"formation_energy_with_its_atom_put_in_its_element_eV": 1.76, "the_same_with_no_atom_moved_eV": 3.07, "element_as": "O₂'s fitted energy", "change_of_net_moment_muB": 2.0}, "structure": {"cell": {"a": 3.855, "c": 12.431}, "sites": [["Sr", "4e", 0, 0, 0.3571], ["Fe", "2a", 0, 0, 0], ["O", "4c", 0, 0.5, 0], ["O", "4e", 0, 0, 0.1569]], "relaxed_in": "r²SCAN+U (U = 2.5 eV on Fe)", "starting_structure": "a calculated one from the Materials Project"}, "ground_state": {"method": "r²SCAN+U", "program": "dft", "energy_above_hull_meV_per_atom": 0, "magnetic_order": "ferromagnetic", "kind_of_order_is_decided_in_this_method": false}, "notes_on_the_results": {"notes": ["Of the sites that DFT relaxed, the cheapest is O1.", "Relaxing moves the nearest atoms: 2 Fe by 0.07 Å outwards.", "A learned potential (PET-OMat) gave DFT its first guesses, and found no other low minimum by pushing the atoms around this vacancy. Also relaxed: O2, 0.40 eV higher (its largest move is O's 0.18 Å). That comparison is only on the relaxation's coarser k-points.", "The remaining notes are on the crystal's structure and ground state.", "The magnetic order is undecided, since the lowest states are too close to rank with confidence.", "The Fe ions lie on a symmetry axis and, by a rough count from the net moment, may have their d level partly filled, and no run started from a Jahn–Teller distortion that alternates from ion to ion. So r²SCAN+U could have missed a gap that needs such a distortion, or an order of the orbitals or charges.", "The crystal comes out as a metal with its U, which suits insulators: a U favours moments, and an order of charges or orbitals that would open a gap can be missed."]}, "run_times": {"this_property": ["The learned potential PET-OMat, relaxations of a supercell with a vacancy (62 atoms, 2 defect positions): 36 s on 16 vCPUs (AMD EPYC).", "r²SCAN+U relaxation in a fixed cell, 3 runs (3×3×3 k-mesh, spin-polarised): from 47 s (63 atoms, 5 steps) to 1.8 min (62 atoms, 8 steps) on 16 vCPUs (AMD EPYC), summing to 3.6 min.", "r²SCAN+U single point, 4 runs (spin-polarised): from 12 s (7 atoms, 1,728 k-points) to 3.3 min (62 atoms, 192 k-points) on 16 vCPUs (AMD EPYC), summing to 5.2 min.", "r²SCAN+U single point (7 atoms, 243 k-points, spin-polarised): 9 s on 4 vCPUs (AMD EPYC).", "Together these used 2.5 vCPU-hours.", "Its runs, timed or not, include those on the perfect crystal, but not any shared ones behind its element's energy."]}}